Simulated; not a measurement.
{"formula": "BaAu6Ga2Ge2", "space_group": "P-1", "property": "electric field gradients and quadrupole couplings", "method": {"name": "r²SCAN", "program": "dft", "known_error": "These runs use's own PAW data, which differ from the ground state's."}, "notes": ["The gradients are for atoms at rest. Vzz is the tensor's principal value of largest size. A coupling is the size of eQVzz/h, for the isotope's tabulated quadrupole moment Q (Stone, IAEA, INDC(NDS)-0833, 2021). A site's number counts its element's sites in the structure's order.", "Spin–orbit coupling is left out, which can move the gradients at and beside Au. In our tests it moved some heavy elements' by next to nothing, and Bi's in Bi₂Se₃ by over half.", "The remaining notes are on the crystal's structure and ground state.", "The crystal's structure is within 0.1 Å of space group C2/m."], "caution": "Some of these results are doubtful; see the notes after them.", "values": {"sites": {"Ba": {"Vzz_1e21_V_per_m2": 9.16, "asymmetry": 0.49, "isotope": "137Ba", "quadrupole_coupling_size_MHz": 52.3, "highest_NQR_line_MHz": 27.2}, "Au1": {"Vzz_1e21_V_per_m2": 25.3, "asymmetry": 0.16, "Vzz_axis": "along b", "isotope": "197Au", "quadrupole_coupling_size_MHz": 334, "highest_NQR_line_MHz": 168}, "Au2": {"Vzz_1e21_V_per_m2": 25.2, "asymmetry": 0.67, "Vzz_axis": "at 90° to its shortest bond (to Ga)", "isotope": "197Au", "quadrupole_coupling_size_MHz": 333, "highest_NQR_line_MHz": 179}, "Au3": {"Vzz_1e21_V_per_m2": 24.7, "asymmetry": 0.26, "Vzz_axis": "along a", "isotope": "197Au", "quadrupole_coupling_size_MHz": 326, "highest_NQR_line_MHz": 165}, "Ga": {"Vzz_1e21_V_per_m2": -3.66, "asymmetry": 0.69, "isotope": "69Ga", "quadrupole_coupling_size_MHz": 15.1, "highest_NQR_line_MHz": 8.14}, "Ge": {"Vzz_1e21_V_per_m2": -4.64, "asymmetry": 0.69, "isotope": "73Ge", "quadrupole_coupling_size_MHz": 22.0, "highest_NQR_line_MHz": 3.52}}}, "structure": {"cell": {"a": 6.492, "b": 6.496, "c": 6.945, "alpha": 87.79, "beta": 87.43, "gamma": 62.68}, "sites": [["Ba", "1a", 0, 0, 0], ["Au", "2i", 0.0355, 0.478, 0.7853], ["Au", "2i", 0.483, 0.482, 0.6974], ["Au", "2i", 0.4823, 0.0341, 0.7836], ["Ga", "2i", 0.3676, 0.3661, 0.0387], ["Ge", "2i", 0.2952, 0.2998, 0.4543]], "relaxed_in": "r²SCAN", "starting_structure": "a calculated one from the Alexandria database"}, "ground_state": {"method": "r²SCAN", "program": "dft", "energy_above_hull_meV_per_atom": 124, "magnetic_order": "none"}, "notes_on_the_results": {"notes": ["By Löwdin's projections in the DFT code, Au1's d orbitals hold 9.63 electrons, and dxy + dx²−y² − (dxz + dyz)/2 − dz² is −0.11, with z along the axis of Vzz; Au2's d orbitals hold 9.62 electrons, and dxy + dx²−y² − (dxz + dyz)/2 − dz² is −0.16, with z along the axis of Vzz; Au3's d orbitals hold 9.64 electrons, and dxy + dx²−y² − (dxz + dyz)/2 − dz² is −0.11, with z along the axis of Vzz. These counts move charge from anions to cations, so they compare only between sites with like neighbours, and to about 0.03 electron. A positive imbalance makes Vzz more positive, but uneven p orbitals, which aren't counted, often outweigh it.", "The gradient at Au1, Au2 and Au3 is less sure than the known error says. Those of linear gold(I) were 11 to 38% too small, and those of square-planar gold(III) up to 1.9 mm/s off, most of all where the measured one is near zero.", "At Ba, Ga and Ge, a coarser mesh of k-points may change the gradient by up to a quarter, or by 0.04 × 10²¹ V/m² where it is small."]}, "run_times": {"this_property": ["r²SCAN single point with electric field gradients (11 atoms, 800 k-points): 61 s on 16 vCPUs (Intel Xeon).", "r²SCAN single point with electric field gradients on a coarser k-mesh as a check (11 atoms, 384 k-points): 80 s on 16 vCPUs (Intel Xeon).", "r²SCAN single point (11 atoms, 384 k-points): 47 s on 16 vCPUs (Intel Xeon).", "Together these used 50 vCPU-minutes."]}}